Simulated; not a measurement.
{"material": "amorphous Ge₃₆Te₄₂Se₂₂", "nominal_atomic_percent": {"Ge": 36.0, "Se": 22.0, "Te": 42.0}, "how_its_cells_were_made": "A learned potential (a NEP) cooled 6 melts of about 100 atoms (starting temperature 1200 K) at 0.7 K/ps, under 0.3 GPa, and another, PET-MAD, annealed them. VASP, in r²SCAN+rVV10 without spin, then relaxed each glass's atoms and volume at 0 K. The melts were cooled under a load, which was chosen to bring six trial glasses near their measured densities. So fast a quench leaves more disorder than a real glass has, and the composition may really crystallise or unmix.", "cell": "Number 2 of 6. One cell's values scatter about the glass's.", "atoms_in_the_cell": {"Ge": 36, "Se": 22, "Te": 42}, "structure": {"method": "A learned potential's quench, last relaxed in r²SCAN+rVV10 by our DFT code.", "cubic_cell_side_angstrom": 14.774, "positions_angstrom": {"Ge": [[3.0, 4.97, 6.25], [6.57, 7.01, 10.82], [6.23, 3.74, 9.07], [8.2, 13.41, 5.66], [12.47, 4.01, 10.32], [11.28, 4.4, 2.17], [5.23, 14.49, 7.67], [12.24, 0.81, 1.74], [14.56, 7.73, 12.26], [1.76, 13.16, 7.92], [12.59, 7.57, 9.18], [9.71, 1.92, 11.94], [6.51, 13.01, 2.28], [3.13, 1.37, 5.22], [11.81, 9.89, 12.05], [3.11, 9.59, 6.73], [11.53, 9.67, 8.16], [3.68, 14.69, 0.43], [4.94, 14.56, 4.03], [7.29, 6.54, 7.16], [5.17, 7.93, 14.6], [6.07, 10.62, 12.01], [5.18, 7.31, 3.78], [0.39, 13.54, 0.11], [1.6, 5.86, 9.76], [10.15, 8.36, 4.53], [12.27, 8.21, 1.88], [9.23, 4.72, 9.58], [2.29, 2.34, 8.63], [3.86, 3.98, 2.21], [13.66, 10.13, 0.12], [3.68, 12.13, 0.42], [3.88, 5.23, 13.23], [9.44, 14.75, 14.48], [2.55, 2.28, 12.8], [8.03, 5.62, 3.62]], "Se": [[14.12, 10.41, 12.36], [4.26, 0.68, 13.03], [12.04, 7.49, 11.58], [1.0, 4.38, 7.77], [3.62, 3.79, 11.3], [1.41, 11.56, 0.99], [4.2, 2.77, 6.93], [10.64, 6.49, 1.3], [9.94, 0.23, 2.03], [5.84, 5.13, 4.6], [1.51, 0.58, 1.16], [3.41, 7.45, 12.74], [7.26, 4.34, 11.17], [8.62, 7.2, 9.33], [9.49, 6.14, 5.43], [5.08, 11.06, 1.96], [12.95, 13.41, 0.96], [0.17, 7.93, 9.18], [7.86, 4.05, 7.35], [12.02, 5.41, 8.37], [9.76, 9.69, 6.62], [8.01, 1.68, 13.6]], "Te": [[7.27, 12.92, 11.96], [2.56, 11.97, 5.76], [1.83, 3.3, 3.97], [1.18, 8.03, 5.95], [3.53, 13.63, 9.69], [7.46, 8.74, 13.1], [7.12, 0.94, 5.1], [5.88, 9.65, 9.56], [12.79, 7.41, 4.5], [12.81, 4.6, 4.31], [11.34, 0.03, 12.71], [8.84, 3.44, 2.5], [13.36, 11.0, 6.88], [5.19, 1.51, 1.9], [5.42, 9.21, 5.55], [6.03, 5.31, 14.6], [10.92, 1.61, 5.66], [6.94, 12.39, 7.68], [14.63, 4.72, 11.56], [10.62, 13.82, 6.56], [10.95, 9.92, 14.44], [10.52, 11.06, 10.13], [14.38, 7.45, 0.29], [14.41, 12.25, 9.1], [3.62, 10.92, 12.88], [8.26, 11.65, 3.72], [3.15, 9.33, 9.35], [8.13, 12.47, 14.6], [0.94, 13.56, 12.33], [12.33, 1.57, 9.54], [6.28, 1.18, 9.76], [10.68, 4.36, 12.2], [0.27, 1.4, 11.88], [7.34, 7.83, 2.36], [0.99, 0.66, 6.78], [13.17, 1.3, 4.13], [9.27, 1.33, 9.42], [2.06, 3.98, 0.02], [12.51, 2.96, 0.32], [1.69, 9.13, 3.49], [3.02, 7.01, 2.33], [4.71, 5.84, 8.62]]}}, "density": {"method": "The volume that VASP's r²SCAN+rVV10 gave after the learned potential's quench.", "known_error": "It was about 4% under the measured density in 32 chalcogenide glasses and films.", "g_per_cm3": 5.0}, "thermal_conductivity": {"method": "Calculated by the harmonic theory of Allen and Feldman, in r²SCAN+rVV10 without spin, by our plane-wave PAW DFT code. That relaxed the cell's atoms again at its volume, to 0.003 eV/Å, and found its force constants by perturbation theory, at 300 eV and Γ. They were interpolated to 4×4×4 wavevectors, with the long-ranged forces of the Born charges. A mode's diffusivity sums its couplings to the others by the heat flux, and we gave that sum's delta function a Gaussian's standard deviation of 0.33 meV, which is four spacings of the lower half of the modes. The modes have Bose–Einstein statistics, and the structure is frozen at every temperature. Anharmonicity, the long free paths of sound waves, any electrons' heat and a film's interfaces are left out.", "known_error": "It usually reads low, and it failed its check on changes. For about 35 chalcogenide glasses and films at room temperature, it gave a median of about 0.75 of the measured value, and 0.6 to 1.15 for eight in ten. Most bulk selenides read about 0.7, as did Ge₂Sb₂Te₅, the best-measured film, while one laboratory's films and two Te-rich glasses mostly read high. It followed the changes among bulk Ge–Ga–Se glasses, but among like tellurides it did worse than assuming none. Other temperatures are unchecked, and many such glasses soften or crystallise below 600 K.", "cautions": ["Some of these results are doubtful; see the notes after them."], "at_300_k_w_per_m_k": 0.135, "along_x_y_and_z_at_300_k_w_per_m_k": [0.129, 0.143, 0.133], "by_temperature_w_per_m_k": {"100 K": 0.126, "150 K": 0.131, "200 K": 0.133, "250 K": 0.134, "300 K": 0.135, "400 K": 0.136, "500 K": 0.136, "600 K": 0.136}, "notes_on_the_results": {"cautions": ["In this cell, some interpolated modes away from Γ are imaginary, and are left out."]}}, "dielectric_response": {"method": "Perturbation theory in r²SCAN+rVV10 by our DFT code, on one shifted k-point, with the ions' part from the harmonic modes at Γ. One soft mode can dominate that part in a cell.", "known_error": "These weren't checked against measurements, and defect levels in a quenched cell's gap can inflate them. In 99 chalcogenide cells the electronic constant was a median 6% above that of a method in VASP, and the static one 9%. In this cell, the program warned that the k-points may be too few for this response.", "electronic_dielectric_constant": 12.2, "static_dielectric_constant": 19.5, "mean_born_charges_e": {"Ge": 2.3, "Se": -1.86, "Te": -0.99}}, "run_times": ["r²SCAN+rVV10 relaxation, perturbation theory with a field and Allen–Feldman sums in our DFT code (100 atoms): 1,322 s on 16 vCPUs (AMD EPYC)."]}